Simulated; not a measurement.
{"material": "amorphous SiO₂/largely crystalline HfO₂ with an oxide layer of 75% V and 25% Tc", "family": "dipole layers between amorphous silica and largely crystalline hafnia", "design": {"dopant": "Tc", "codopant": "V", "share": 75}, "added_cations_1e14_per_cm2": {"Tc": 1.81, "V": 5.44}, "method": "Learned potentials made this structure. NEP89 quenched the two films, and PET-MAD relaxed them, and then, with every mass set to 25 u, melted the middle of the stack at 5000 K, held it at 3200 K for 4.5 ps, cooled it to 1400 K in 9 ps and then to 100 K, and relaxed it. r²SCAN at 500 eV (PAW, Γ point, dipole correction) then relaxed it for up to 12 steps, towards 0.12 eV/Å. Atoms tagged 0 stayed where the potentials put them, and those tagged 2 moved as one body. The undoped stacks' and crystalline oxides' values were calculated beforehand in the DFT code, with the same PAW files. A threshold shift is the vacuum step of a blank, which is the same stack with a layer of HfO₂, less this stack's. In trials with Tc alone, no chain of bonds joined the silica to the hafnia in 8 of 11 cells. The shift of such a cell is that of two separate faces with the oxide between them, and not of a bonded gate stack.", "check_against_measurements": "This method missed its check: for six elements, differences between mean shifts were 0.32 V off, where 0.25 was allowed and predicting no change gives 0.44. That supports a large change's direction, and not its size. The other quantities are unchecked. No measured shift was compared for Tc. No measured shift was compared for V.", "limits": "There is no silicon channel, gate metal or fixed charge, and the layer was put at the interface by hand. The potentials have no explicit long-range electrostatics. PET-MAD's energies favour large dipoles more than r²SCAN's do, so it probably exaggerates differences between layers. The slab's free faces can set its gap. The melt's height is fixed by an assumed volume for each oxide, which the added thickness mostly repeats.", "note": "This is one small glass. Its step scatters from glass to glass by 0.6 to 1.2 V, depending on the layer, so only the mean of many is a prediction. A state's shares are as the DFT code divides it among the atoms, and another division would give other shares.", "zero_of_the_shifts": "The blank only adds HfO₂ to HfO₂, which should shift nothing, yet its vacuum step lies 0.26 ± 0.05 V from that of the stack with no layer, for an unknown cause. So the zero of these shifts is unsure by about that much, and those from the blank were mostly more negative than the measured ones. This layer's mean shift is negative from the blank and positive from the stack with no layer, so the calculation doesn't show which way it moves a threshold.", "r2SCAN": {"vacuum_step_hafnia_less_silica_eV": 0.822, "slab_gap_eV": 1.128, "highest_filled_state_shares": {"O": 0.96, "Si": 0.0, "Hf": 0.04, "V": 0.0, "Tc": 0.0}, "lowest_empty_state_shares": {"O": 0.28, "Si": 0.01, "Hf": 0.01, "V": 0.67, "Tc": 0.02}, "threshold_shift_V": -2.449, "largest_force_left_eV_per_angstrom": 0.065, "dopants": {"Tc": {"effective_coordination_number": 3.83, "oxygen_bond_angstrom": 1.707, "share_of_its_oxygens_on_Si": 0.12, "share_of_its_oxygens_on_Hf": 0.38}, "V": {"effective_coordination_number": 3.83, "oxygen_bond_angstrom": 1.722, "share_of_its_oxygens_on_Si": 0.24, "share_of_its_oxygens_on_Hf": 0.72}}, "Si_O_Si_bridges": 44, "oxygens_on_one_Si": 8, "O_O_bonds": 0}, "structure_from_the_learned_potentials": {"cell_angstrom": [10.5, 10.5, 31.0], "elements": "O O O Si O Si Si Si O O O O O O Si O Si Si O O O O O O Si O Si O O Si Si Si O Si O O O Si Si O O O O O O O O Si O O O Si O Si O O O O O O Si O Si O Si O Si O Si O Si O O O O O O O Hf O O O O O O Hf Hf Hf O Hf O Hf O O Hf O O O O O O O O O O Hf O O Hf O O O O Hf O Hf Hf O O O O Hf O Hf O O Hf O O O Hf Hf O O Hf Hf Hf Hf O Hf Hf O O Hf O O O O O O O O V O V Tc O O O O O V O O Tc O O V O O V O V O", "tags": "101000111111111001111000110001010101111100111011101011100000001001110000112112112122122211111222121211211222112211112222212112211111212222212221111111111111111111111111111111", "positions_angstrom": [[5.94, 7.811, 11.636], [4.009, 0.845, 5.934], [9.631, 8.585, 15.23], [4.506, 9.771, 6.049], [3.148, 3.468, 6.401], [2.521, 4.906, 6.997], [3.32, 5.091, 9.961], [9.11, 2.952, 9.388], [5.616, 10.352, 12.585], [9.946, 5.959, 11.42], [9.988, 0.593, 14.345], [3.632, 6.165, 16.66], [1.984, 5.721, 10.6], [8.136, 6.225, 13.364], [5.223, 1.447, 12.559], [4.399, 2.02, 8.294], [7.486, 9.611, 6.24], [3.723, 2.064, 9.855], [4.278, 1.797, 13.831], [2.341, 1.218, 10.171], [8.399, 1.061, 11.725], [7.993, 0.663, 6.099], [10.472, 0.589, 6.483], [8.596, 8.468, 5.826], [5.144, 9.216, 11.529], [7.345, 5.866, 10.802], [9.773, 7.464, 6.382], [3.448, 8.718, 5.337], [9.188, 4.302, 8.511], [0.975, 1.551, 10.971], [3.411, 1.947, 6.996], [8.481, 5.501, 11.937], [0.634, 7.739, 5.492], [7.81, 2.584, 11.798], [2.069, 1.305, 7.654], [1.323, 2.066, 12.506], [3.059, 7.716, 14.424], [9.188, 10.165, 11.467], [0.87, 6.702, 11.216], [7.737, 3.008, 10.236], [2.666, 6.396, 6.289], [0.243, 10.16, 8.879], [8.879, 9.174, 10.192], [3.252, 3.533, 10.288], [3.591, 8.827, 11.909], [9.349, 5.873, 6.309], [5.512, 9.751, 10.021], [2.526, 8.416, 13.075], [0.706, 7.939, 10.214], [8.902, 1.745, 8.377], [4.733, 1.637, 11.026], [9.834, 4.478, 7.022], [4.675, 5.694, 10.606], [9.015, 9.745, 14.302], [10.468, 2.619, 10.252], [1.863, 9.152, 7.178], [10.144, 7.732, 7.958], [6.03, 9.548, 5.467], [9.42, 3.087, 6.217], [0.948, 4.583, 7.171], [9.185, 1.55, 6.777], [3.348, 5.159, 8.355], [5.952, 6.677, 10.464], [7.209, 9.273, 7.803], [2.166, 7.961, 6.063], [6.483, 2.452, 12.679], [10.175, 8.706, 9.271], [8.579, 3.909, 12.371], [1.078, 0.036, 7.539], [4.611, 9.432, 7.646], [5.838, 8.989, 8.601], [5.655, 7.423, 8.989], [6.587, 10.035, 19.791], [9.519, 8.071, 18.18], [1.679, 4.31, 25.61], [0.58, 2.406, 19.759], [9.072, 9.266, 20.269], [4.118, 0.801, 25.66], [2.254, 2.562, 18.285], [8.037, 4.254, 21.561], [1.714, 2.563, 23.654], [5.649, 7.706, 15.35], [1.678, 0.81, 25.607], [6.931, 7.804, 25.611], [1.143, 9.409, 16.906], [5.556, 4.304, 24.137], [0.307, 4.306, 24.135], [8.224, 6.053, 25.235], [3.052, 3.035, 20.091], [6.747, 2.627, 21.536], [5.784, 7.735, 21.94], [2.139, 5.87, 18.247], [5.633, 4.357, 22.038], [4.121, 4.303, 25.661], [5.555, 0.802, 24.138], [9.368, 0.806, 25.663], [8.044, 6.539, 16.255], [1.716, 9.554, 23.653], [0.479, 4.011, 21.936], [9.371, 4.305, 25.66], [8.94, 0.766, 18.343], [1.26, 10.324, 19.701], [9.687, 2.558, 23.845], [6.088, 5.121, 19.562], [3.019, 0.888, 17.342], [8.222, 9.553, 25.236], [9.692, 9.558, 23.847], [4.439, 2.553, 23.847], [5.394, 9.571, 21.273], [4.116, 8.744, 17.183], [6.966, 6.055, 23.651], [9.69, 6.055, 23.841], [1.732, 7.787, 18.965], [6.839, 5.92, 21.295], [3.643, 9.313, 20.305], [9.701, 4.248, 20.452], [8.221, 2.555, 25.238], [4.44, 9.552, 23.845], [6.967, 9.549, 23.654], [6.93, 4.307, 25.607], [1.68, 7.804, 25.604], [6.091, 9.663, 15.935], [1.716, 6.052, 23.648], [9.847, 0.662, 20.268], [7.23, 9.207, 17.403], [4.441, 6.052, 23.844], [0.304, 0.808, 24.137], [5.819, 0.826, 22.066], [0.294, 2.096, 16.911], [0.708, 8.118, 21.765], [2.016, 9.752, 21.567], [1.845, 2.451, 21.557], [9.372, 7.803, 25.657], [3.035, 0.883, 21.923], [0.307, 7.804, 24.132], [5.559, 7.802, 24.138], [2.971, 6.052, 25.233], [2.97, 2.554, 25.236], [4.12, 7.802, 25.661], [10.377, 7.472, 20.083], [2.972, 9.551, 25.235], [6.964, 2.553, 23.655], [6.927, 0.803, 25.607], [2.592, 9.526, 18.364], [0.488, 5.58, 19.497], [0.233, 0.153, 11.359], [9.012, 9.228, 12.765], [1.661, 4.144, 17.442], [7.527, 10.13, 14.729], [5.596, 2.606, 19.941], [8.088, 2.15, 16.141], [1.42, 7.357, 12.58], [4.048, 7.548, 15.884], [8.911, 6.277, 20.737], [3.942, 1.063, 15.49], [9.169, 2.235, 17.408], [2.009, 1.512, 15.05], [5.431, 1.145, 16.256], [8.912, 3.619, 18.443], [9.345, 4.368, 15.316], [4.095, 10.014, 15.0], [1.136, 0.89, 13.817], [4.226, 3.479, 17.865], [0.811, 6.761, 16.592], [8.029, 5.388, 15.034], [3.53, 5.435, 19.527], [0.47, 0.765, 21.972], [7.674, 8.895, 19.063], [6.611, 4.5, 15.153], [1.791, 9.836, 13.476], [10.484, 8.168, 16.73], [7.017, 7.509, 19.543], [4.717, 4.038, 19.374], [8.555, 1.981, 20.818]]}, "structure_after_r2SCAN": {"cell_angstrom": [10.5, 10.5, 31.0], "elements": "O O O Si O Si Si Si O O O O O O Si O Si Si O O O O O O Si O Si O O Si Si Si O Si O O O Si Si O O O O O O O O Si O O O Si O Si O O O O O O Si O Si O Si O Si O Si O Si O O O O O O O Hf O O O O O O Hf Hf Hf O Hf O Hf O O Hf O O O O O O O O O O Hf O O Hf O O O O Hf O Hf Hf O O O O Hf O Hf O O Hf O O O Hf Hf O O Hf Hf Hf Hf O Hf Hf O O Hf O O O O O O O O V O V Tc O O O O O V O O Tc O O V O O V O V O", "tags": "101000111111111001111000110001010101111100111011101011100000001001110000112112112122122211111222121211211222112211112222212112211111212222212221111111111111111111111111111111", "positions_angstrom": [[6.022, 7.815, 11.609], [4.009, 0.845, 5.934], [9.927, 8.671, 15.255], [4.506, 9.771, 6.049], [3.148, 3.468, 6.401], [2.521, 4.906, 6.997], [3.392, 5.096, 9.969], [9.137, 2.948, 9.389], [5.709, 10.356, 12.574], [10.058, 5.976, 11.441], [10.212, 0.661, 14.362], [3.927, 6.275, 16.612], [2.11, 5.775, 10.656], [8.209, 6.292, 13.325], [5.308, 1.453, 12.56], [4.399, 2.02, 8.294], [7.486, 9.611, 6.24], [3.771, 2.07, 9.869], [4.385, 1.819, 13.826], [2.391, 1.229, 10.153], [8.502, 1.076, 11.746], [7.993, 0.663, 6.099], [10.472, 0.589, 6.483], [8.596, 8.468, 5.826], [5.227, 9.223, 11.52], [7.452, 5.898, 10.766], [9.773, 7.464, 6.382], [3.448, 8.718, 5.337], [9.188, 4.302, 8.511], [1.04, 1.593, 10.967], [3.411, 1.947, 6.996], [8.576, 5.534, 11.921], [0.634, 7.739, 5.492], [7.896, 2.594, 11.811], [2.069, 1.305, 7.654], [1.421, 2.144, 12.47], [3.257, 7.796, 14.389], [9.299, 10.181, 11.493], [0.971, 6.746, 11.244], [7.775, 2.993, 10.246], [2.666, 6.396, 6.289], [0.243, 10.16, 8.879], [8.943, 9.166, 10.238], [3.298, 3.541, 10.291], [3.677, 8.833, 11.854], [9.349, 5.873, 6.309], [5.569, 9.767, 10.009], [2.648, 8.479, 13.072], [0.782, 7.927, 10.176], [8.902, 1.745, 8.377], [4.787, 1.643, 11.033], [9.834, 4.478, 7.022], [4.79, 5.644, 10.571], [9.264, 9.8, 14.327], [10.518, 2.636, 10.22], [1.863, 9.152, 7.178], [10.144, 7.732, 7.958], [6.03, 9.548, 5.467], [9.42, 3.087, 6.217], [0.948, 4.583, 7.171], [9.185, 1.55, 6.777], [3.348, 5.159, 8.355], [6.03, 6.672, 10.451], [7.209, 9.273, 7.803], [2.166, 7.961, 6.063], [6.567, 2.457, 12.675], [10.209, 8.696, 9.285], [8.66, 3.941, 12.345], [1.078, 0.036, 7.539], [4.611, 9.432, 7.646], [5.838, 8.989, 8.601], [5.655, 7.423, 8.989], [6.89, 10.15, 19.827], [9.842, 8.207, 18.176], [2.06, 4.49, 25.61], [0.932, 2.582, 19.763], [9.435, 9.451, 20.241], [4.499, 0.981, 25.66], [2.61, 2.715, 18.306], [8.387, 4.437, 21.57], [2.095, 2.744, 23.653], [5.876, 7.815, 15.297], [2.059, 0.99, 25.606], [7.312, 7.985, 25.61], [1.477, 9.55, 16.91], [5.936, 4.485, 24.136], [0.688, 4.487, 24.134], [8.605, 6.234, 25.234], [3.433, 3.146, 20.105], [7.114, 2.808, 21.544], [6.138, 7.92, 21.929], [2.459, 6.012, 18.28], [5.985, 4.528, 22.014], [4.502, 4.483, 25.66], [5.936, 0.983, 24.138], [9.749, 0.986, 25.662], [8.251, 6.687, 16.247], [2.097, 9.735, 23.652], [0.843, 4.174, 21.928], [9.752, 4.485, 25.66], [9.222, 0.937, 18.353], [1.627, 10.547, 19.675], [10.068, 2.738, 23.844], [6.423, 5.295, 19.544], [3.355, 1.033, 17.294], [8.603, 9.733, 25.236], [10.073, 9.738, 23.846], [4.82, 2.733, 23.847], [5.692, 9.766, 21.335], [4.417, 8.822, 17.206], [7.346, 6.236, 23.651], [10.071, 6.236, 23.841], [2.053, 7.947, 18.965], [7.184, 6.104, 21.316], [3.97, 9.466, 20.3], [10.049, 4.395, 20.47], [8.602, 2.735, 25.237], [4.821, 9.732, 23.844], [7.348, 9.73, 23.653], [7.311, 4.487, 25.607], [2.061, 7.984, 25.604], [6.355, 9.738, 15.96], [2.097, 6.232, 23.648], [10.212, 0.854, 20.264], [7.515, 9.347, 17.413], [4.822, 6.233, 23.844], [0.685, 0.989, 24.137], [6.205, 1.017, 22.064], [0.651, 2.217, 16.954], [1.054, 8.296, 21.756], [2.353, 9.921, 21.583], [2.215, 2.615, 21.576], [9.753, 7.984, 25.657], [3.408, 1.027, 21.929], [0.688, 7.984, 24.132], [5.94, 7.983, 24.137], [3.352, 6.232, 25.232], [3.351, 2.735, 25.235], [4.501, 7.982, 25.661], [10.69, 7.628, 20.106], [3.353, 9.732, 25.234], [7.345, 2.734, 23.654], [7.308, 0.984, 25.607], [2.923, 9.647, 18.408], [0.807, 5.744, 19.493], [0.328, 0.184, 11.336], [9.218, 9.254, 12.798], [2.001, 4.28, 17.472], [7.771, 10.186, 14.729], [5.987, 2.762, 19.92], [8.496, 2.338, 16.084], [1.496, 7.456, 12.589], [4.28, 7.677, 15.857], [9.26, 6.446, 20.775], [4.182, 1.135, 15.549], [9.517, 2.383, 17.402], [2.202, 1.626, 15.039], [5.741, 1.236, 16.171], [9.261, 3.787, 18.398], [9.647, 4.609, 15.211], [4.295, 10.07, 15.096], [1.345, 0.99, 13.823], [4.583, 3.598, 17.871], [1.156, 6.892, 16.595], [8.247, 5.526, 15.037], [3.842, 5.563, 19.534], [0.834, 0.938, 21.961], [8.008, 9.066, 19.079], [6.909, 4.537, 15.238], [2.0, 9.939, 13.455], [10.829, 8.298, 16.75], [7.421, 7.649, 19.547], [5.087, 4.182, 19.376], [8.936, 2.19, 20.8]]}, "run_times": ["melt and quench of 2 cells with the learned potential PET-MAD, 64 runs (174 atoms): 2,580 to 5,944 s each on 4 vCPUs (AMD EPYC, Intel Xeon).", "r²SCAN relaxation, 127 runs (174 atoms): 127 to 1,290 s each on 16 vCPUs (AMD EPYC, Intel Xeon).", "HSE06 single point, 4 runs (174 atoms): 1,443 to 2,003 s each on 16 vCPUs (Intel Xeon)."]}